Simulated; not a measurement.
{"formula": "MgCdTe2", "space_group": "I-42d", "property": "point defect", "of": {"defect": "Cd on Te's site"}, "method": {"name": "r²SCAN+rVV10 supercell at one k-point, searched from several starting structures in PBEsol, corrected for its size, and set against HSE06's band edges", "program": "VASP 6.6.1, with our DFT code for the band edges and the permittivity, and pydefect 0.10.1 for the correction", "known_error": "This sort of defect wasn't checked systematically, but donors' levels deeper than 0.1 eV were 0.4 eV from measured ones on average, and anion vacancies' 0.6 eV; formation energies were 0.5 eV off for Schottky and Frenkel pairs, nearly all in halides, and a like calculation of neutral oxygen vacancies was 0.8 eV off."}, "notes": ["Charges from +2 to −4 were calculated, in a supercell of 48 atoms whose images lie 12.1 Å apart. There, at one mean-value k-point, away from Γ, VASP relaxed 18 defect structures with PBEsol, and then, with r²SCAN+rVV10, the best at each charge that the defect held. A relaxation stops, often at its first step in the second functional, once it is predicted to gain under 4 meV more in the first or 8 meV in the second, and that gain is counted. One that runs out of steps may have up to 50 meV left. The size correction (after Kumagai and Oba) uses a static permittivity of 8.6 to 8.7 by axis.", "Only the nearest neighbours are listed, so longer bonds may be left out.", "The remaining notes are on the crystal's structure and ground state.", "The gap in r²SCAN+rVV10 is typically 20 to 30% too narrow, by our tests.", "With spin–orbit coupling a gap in r²SCAN+rVV10 is usually too narrow, so it needn't be nearer the real one than the gap without."], "caution": "Some of these results are doubtful; see the notes after them.", "values": {"stable_charges": null, "transition_levels": null, "formation_energy_with_fermi_level_at_valence_band_top_eV": null, "formation_energy_with_fermi_level_in_mid_gap_eV": null}, "structure": {"cell": {"a": 6.471, "c": 12.977}, "sites": [["Mg", "4a", 0, 0, 0], ["Cd", "4b", 0, 0, 0.5], ["Te", "8d", 0.2441, 0.25, 0.125]], "relaxed_in": "r²SCAN+rVV10", "starting_structure": "a calculated one from the Materials Project"}, "ground_state": {"method": "r²SCAN+rVV10", "program": "our DFT code", "energy_above_hull_meV_per_atom": 3, "magnetic_order": "none"}, "notes_on_the_results": {"notes": ["The band edges are HSE06's, by our DFT code, 2.5 eV apart. Aligned by the mean electrostatic potential, HSE06's valence-band top lies 0.25 eV below r²SCAN+rVV10's, and its conduction-band bottom 0.09 eV above r²SCAN+rVV10's, whose gap is 2.11 eV with the supercell's settings. These values leave out spin–orbit coupling, which narrows the ground state's gap by 0.26 eV. Unless it is said below, a deep level stays put while those edges move, so its depth changes by that edge's shift.", "The defect's levels aren't settled, since at a charge of −4 the whole cell rearranged. Started from the same rearrangement, the perfect supercell gains nothing that matters in PBEsol, so the rearrangement is the defect's own, and reaches too far for this cell.", "The study goes on without counting those runs of the defect, so none of the numbers below is settled. That leaves no calculated state at a charge of −4, though one there may be stable. It may lie far lower, so any formation energy below may be far too high, and any charge beyond those that were calculated is a guess. As the Fermi level rises through the gap, the defect's charge goes from +2 to +1, then 0, then −1. (+2/+1) lies 1.16 eV above the valence-band top and 1.29 eV below the conduction-band bottom. (+1/0) lies 1.24 eV above the valence-band top and 1.21 eV below the conduction-band bottom. (0/−1) lies 2.07 eV above the valence-band top and 0.38 eV below the conduction-band bottom.", "At a charge of −1, with one unpaired electron and 60% of the atoms' spin on two Cd and one Mg, it has 2 Cd at 2.73 to 2.81 Å and 2 Mg at 2.77 to 3.00 Å, where Te had 2 Mg at 2.78 Å and 2 Cd at 2.83 Å, and lies 0.4 Å off the site, and one Cd atom has moved 1.4 Å off its site. At a charge of 0, it has 2 Cd at 2.74 Å and 2 Mg at 2.97 Å, where Te had 2 Mg at 2.78 Å and 2 Cd at 2.83 Å, and lies 0.4 Å off the site, and one Cd atom has moved 1.0 Å off its site. At a charge of +1, with one unpaired electron and 63% of the atoms' spin on three Cd and one Te, it has 2 Cd at 2.81 Å and 2 Mg at 3.35 to 3.38 Å, where Te had 2 Mg at 2.78 Å and 2 Cd at 2.83 Å, and lies 0.4 Å off the site. At a charge of +2, it has 1 Cd at 2.99 Å, 2 Mg at 3.08 to 3.22 Å and 3 Te at 3.45 to 3.55 Å, where Te had 2 Mg at 2.78 Å and 2 Cd at 2.83 Å (of which 1 Cd is now 4.99 Å away), and lies 1.5 Å off the site.", "Formation energy, not settled: 2.61 eV with the Fermi level in mid-gap (0.22 eV at the valence-band top and 2.25 eV at the conduction-band bottom), under the conditions of growth that favour the defect most, with chemical potentials, counted from the elements at 0 K, of 0.00 eV for Cd and −1.03 eV for Te, in equilibrium with elemental Cd and solid MgTe from the Materials Project. Under the conditions that favour it least, it costs 1.89 eV more. These energies put the crystal 3 meV per atom above its competing phases of other formulas, which is within the functional's error, so it is taken as level with them, which narrows the chemical potentials' range or fixes them.", "At a charge of 0 the defect can capture a hole from the valence-band top, which frees 1.24 eV. Its luminescence isn't settled, since its levels aren't, so these numbers are only for information. The atoms then move, by 15.7 amu^½ Å in mass-weighted distance, and give 0.62 eV to phonons, so the emission peaks at 0.62 eV. Of that relaxation, 0.09 eV is the correction for the cell's size, mostly for the ions' polarisation beyond it. The motion and its forces are only those within the cell. By the forces that set off that motion, the phonons' mean energy is 13 meV, and so the Huang–Rhys factor is 46. That makes the band 0.21 eV wide at half its height in the cold, and 0.43 eV at 300 K. The two states' parabolas cross 0.16 eV up, which is the classical barrier to capture without light. Any error in HSE06's gap passes into these energies.", "At a charge of −4 at least one starting structure didn't settle, or rearranged the whole cell, and is left out.", "These further numbers aren't settled. A state at a charge of −4 isn't counted, since the whole cell rearranged. If it is counted, then by r²SCAN+rVV10's own states, at +2, +1, 0, −1, −2, −3 and −4, the uncounted state at a charge of −4 misses being stable by 1.45 eV."]}, "run_times": {"this_property": ["Our DFT code, r²SCAN single point, 2 runs (8 atoms): 8 s (32 k-points) and 11 s (147 k-points) on 4 vCPUs (AMD EPYC).", "Our DFT code, r²SCAN single point with band energies, 3 runs (8 atoms): from 6 s (32 k-points, bands at 3 k-points) to 11 s (32 k-points, bands at 39 k-points) on 4 vCPUs (AMD EPYC), summing to 27 s.", "Our DFT code, HSE06 single point (8 atoms, 32 k-points): 25 s on 16 vCPUs (AMD EPYC).", "Our DFT code, r²SCAN DFPT Γ-point phonons, permittivity and Born charges with their ground state (8 atoms, 75 k-points, further k-points of its own for the field's response): 50 s on 16 vCPUs (AMD EPYC).", "pydefect, finite-size charge corrections, 28 runs: 2 to 4 s each on 4 vCPUs, summing to 63 s.", "Its runs, timed or not, include those on the perfect crystal, and any on an element, but not those behind its hull of competing phases."]}}